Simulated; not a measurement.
{"formula": "In2AlAs3", "space_group": "I-4m2", "property": "point defect", "of": {"defect": "In on Al's site"}, "method": {"name": "HSE06 supercell at one k-point, with the atoms held where r²SCAN+rVV10 left them after a search in PBEsol, and corrected for its size", "program": "VASP 6.6.1, with our DFT code for the band gap and the permittivities, and pydefect 0.10.1 for the correction"}, "notes": ["Charges from +2 to −2 were calculated, in a supercell of 54 atoms whose images lie 12.6 Å apart. There, at one mean-value k-point, away from Γ, VASP relaxed 16 defect structures with PBEsol, and then, with r²SCAN+rVV10, the best at each charge that the defect held. A relaxation stops, often at its first step in the second functional, once it is predicted to gain under 4 meV more in the first or 8 meV in the second, and that gain is counted. One that runs out of steps may have up to 50 meV left. The size correction (after Kumagai and Oba) uses a static permittivity of 12.9 to 13.2 by axis.", "VASP then ran HSE06 on one of the defect's structures and on the perfect cell, with the atoms held. Those are the states that were stable in r²SCAN or might become so, and the hybrid hasn't tested any other charge. The valence-band top is the perfect cell's highest level, moved by r²SCAN's step from its k-point to the true top, and the gap of 1.1 eV is HSE06's by our DFT code.", "An electron that might trap itself beside it wasn't sought. Only the nearest neighbours are listed, so longer bonds may be left out."], "caution": "The crystal's structure or ground state is in some doubt; see the notes after the results.", "structure": {"cell": {"a": 4.196, "c": 17.837}, "sites": [["In", "4e", 0, 0, 0.3374], ["Al", "2a", 0, 0, 0], ["As", "2c", 0, 0.5, 0.25], ["As", "4f", 0, 0.5, 0.5742]], "relaxed_in": "r²SCAN+rVV10", "starting_structure": "a calculated one, made by putting other elements into a structure from the Materials Project or the Crystallography Open Database and relaxing it with the learned potential PET-OMat"}, "values": {"host_band_gap_eV": 1.12, "stable_charges": [0], "transition_levels": []}, "ground_state": {"method": "r²SCAN+rVV10", "program": "our DFT code", "energy_above_hull_meV_per_atom": 13, "magnetic_order": "none"}, "notes_on_the_results": {"notes": ["The defect is neutral at every Fermi level, with no level found in the gap. No positive state was found to be stable in the gap. No negative state was found to be stable in the gap.", "Counting from the valence-band top, the study from r²SCAN+rVV10's energies, in the same gap, has no level in the gap.", "At a charge of 0, it has 4 As at 2.63 Å, where Al had 4 As at 2.48 Å.", "The remaining notes are on the crystal's structure and ground state.", "At its size, the gap in r²SCAN+rVV10 is typically 20 to 40% too narrow, by our tests, and can be under half the real one."], "on_the_method": {"known_error": "This sort of defect wasn't checked systematically, but donors' levels deeper than 0.1 eV were 0.3 eV from measured ones on average, and anion vacancies' 0.5 eV."}}, "run_times": {"this_property": ["Our DFT code, r²SCAN single point, 2 runs (6 atoms): 9 s (243 k-points) and 10 s (64 k-points) on 4 vCPUs (AMD EPYC).", "Our DFT code, r²SCAN single point with band energies, 2 runs (6 atoms, 144 k-points): 7 s (bands at 3 k-points) and 16 s (bands at 87 k-points) on 4 vCPUs (AMD EPYC).", "Our DFT code, HSE06 single point (6 atoms, 147 k-points): 22 s on 16 vCPUs (AMD EPYC 9R45).", "Our DFT code, r²SCAN single point with band energies (6 atoms, 147 k-points, bands at 4 k-points): 6 s on 4 vCPUs (AMD EPYC 9R45).", "Our DFT code, r²SCAN DFPT Γ-point phonons, permittivity and Born charges with their ground state (6 atoms, 144 k-points, 576-point k-mesh for the density and further k-points of its own for the field's response): 3.1 min on 4 vCPUs (Intel Xeon 6975P-C).", "pydefect, finite-size charge corrections, 13 runs: 2 to 4 s each on 4 vCPUs (AMD EPYC), summing to 37 s.", "Its runs, timed or not, include those on the perfect crystal, and the semilocal search for the defect's structures."]}}